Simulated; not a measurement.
{"fragment": "Hf(NH3)Br3", "formula": "HfH3NBr3", "face": "HfN(100)", "about": "Part of a network of reactions for the thermal atomic layer deposition of HfN on itself. The slab was cut from the crystal at rev-vdW-DF2's lattice (a = 4.529 Å), and is 6.9 Å thick, with its lowest 50% of atoms held and Hf and N outermost. In rev-vdW-DF2 it had the lowest surface energy of 6 endings with the film's own formula, of 6 low-index faces that aren't polar, each in its smallest cell. In rev-vdW-DF2's tests of this slab with Cl, CO and an adatom, a finer k-mesh than the energies' moved an energy of adsorption by up to 0.02 eV (1.1%), a wider cell (where the site was the same) by 0.01 eV (0.6%), and more held layers by 0.07 eV (3.0%), where the percentages are of those energies' mean size. Its low work function can bring the program's warning of density in the vacuum, but 7.5 Å more vacuum moved the energies of NH₃, NH₂ and Br by at most 0.001 eV (0.1% of their binding). Vibrations are taken on a rigid slab, so by the reduced mass the stretch of a bond to one of its N, other than H's, can be a quarter or more too low.", "method": "Plane-wave PAW DFT. rev-vdW-DF2 made the structures and vibrations, from starts that learned potentials proposed, and r²SCAN+rVV10, optB88-vdW and RPBE are single points on those structures. optB88-vdW is close kin to rev-vdW-DF2, so their agreement shows little, and RPBE has no dispersion, so it binds large fragments too weakly. A star marks what is adsorbed. Each fragment is alone in its cell on a clean face, where a film that grows is crowded and rough. Energies are electronic, with no zero-point energy unless they say so. The slab is Hf40N40, with its lowest 40 atoms held, in a cell of 1.03 nm² by 25 Å, with a dipole correction. Its k-mesh is 2×2 shifted for structures and 3×3 for energies, which are extrapolated from a Gaussian smearing of 0.2 eV. Each energy had a search for lower electronic states. rev-vdW-DF2's also tested for a magnet, and the other methods have spin only where it found one. Free molecules and solids were relaxed in rev-vdW-DF2 too, in cells and meshes of their own, and each method has one cutoff for them and the slab. Atoms count as bonded within 1.22 times the sum of their covalent radii plus 0.1 Å, and hollows of different stacking aren't told apart. Wavenumbers are with the slab held still, so by the reduced mass the stretch of a bond to one of its atoms is too low, by up to about half where that atom is much the lighter.", "search": "The learned potential PET-MAD relaxed 112 starts, which were made by docking it at random sites. It then tried 96 changes to the lowest. Another learned potential relaxed 144 more starts. DFT relaxed 4 of the proposed structures.", "known_errors": ["Against 9 binding energies of H, O and small molecules on Ru, Rh and Ir, derived from measurements, the mean absolute error was 0.33 eV (29% of the mean size) in rev-vdW-DF2, 0.49 (43%) in r²SCAN+rVV10, 0.33 (29%) in optB88-vdW and 0.29 (25%) in RPBE. In rev-vdW-DF2, all of them were too strong. RPBE's error is mostly that of NH₃ and two alkanes, which it binds too weakly or not at all. In rev-vdW-DF2, 7 differences between them of over 0.2 eV (0.61 on average) were 25% off, and 100% had the right sign. So rev-vdW-DF2 missed our pass mark (0.2 eV and 25%, with differences under 50% off and 85% right in sign). Trends between faces are barely tested. No measured case had a halogen, a precursor or a large ligand, or was on Mo or a compound.", "In all 26 whole reactions that were checked against tabulated enthalpies (of metal halides, carbonyls and RuO₄), all four methods put the way from the gaseous precursor to the film too far uphill, by a mean 1.6 to 1.9 eV a molecule (47% to 57% of the mean size). Their spread doesn't show this error, and how it's shared among the steps is unknown.", "A random 75 early fragments were searched again, about three times as hard and from another seed. In rev-vdW-DF2 that found a state over 0.1 eV lower (3% of a mean formation energy) in 6 of them, by at most 0.8 eV. The larger ones among them had had about 50 to 65 starts on PET-MAD, where later ones have 112."], "first_starts_that_became_something_else_on_PET-MAD": {"Hf(NH3)Br2* + Br*": 2}, "formation_energy_eV": {"reaction": "Hf(solid) + 3 HBr(g) + NH3(g) → Hf(NH3)Br3* + 1.5 H2(g)", "rev-vdW-DF2": -7.93, "r²SCAN+rVV10": -8.79, "optB88-vdW": -8.33, "RPBE": -6.15, "range": "2.64 eV, 34% of their mean size (0.86 eV without RPBE)", "signs": "agree"}, "in_rev-vdW-DF2": {"bonded": "Hf to 4 Hf and 1 N; Br to 1 Hf (×3)", "bonds_to_the_slab_Å": {"Hf1–N(s)": [2.17], "Hf1–Hf(s)": [3.06, 3.2, 3.21, 3.35], "Br2–Hf(s)": [2.78], "Br3–Hf(s)": [2.78], "Br4–Hf(s)": [2.75]}, "own_bonds_Å": {"Hf1–Br2": 2.67, "Hf1–Br3": 2.67, "Hf1–Br4": 2.76, "Hf1–N5": 2.35, "N5–H6": 1.03, "N5–H7": 1.02, "N5–H8": 1.02}, "bader_charge_e": -0.51, "bader_charges_e": {"Hf1": 1.53, "Br2": -0.68, "Br3": -0.68, "Br4": -0.69, "N5": -1.11, "H6": 0.36, "H7": 0.38, "H8": 0.38}, "work_function_eV": {"clean": 2.87, "with_it": 2.75}, "d_band_centre_of_the_bonded_atoms_when_clean_eV": 1.44, "largest_move_of_a_slab_atom_Å": 0.14, "wavenumbers_cm-1": "43 46 51 63 71 86 96 108 112 118 136 143 156 164 183 325 530 566 1175 1564 1581 3276 3397 3433", "structure_Å": "Hf1 0.00 0.00 2.20; Br2 -1.12 -2.37 2.73; Br3 1.22 2.32 2.73; Br4 2.43 -1.20 2.72; N5 -1.30 0.64 4.05; H6 -0.90 0.42 4.97; H7 -1.46 1.65 4.01; H8 -2.22 0.18 3.98; Hf(s) 2.24 -1.12 -0.03; Hf(s) -0.86 -2.14 -0.03; Hf(s) 1.19 1.98 -0.03; Hf(s) -1.90 0.95 -0.01; N(s) 0.19 -0.09 0.03"}, "run_times": ["a search for a fragment's poses with the learned potential PET-MAD (88 atoms): 472 s on 16 vCPUs (AMD EPYC).", "relaxations with a learned potential, and not DFT (88 atoms): 24 s on one shared H100.", "rev-vdW-DF2 relaxation of a slab, 5 runs (80 to 88 atoms): 41 to 910 s each on 16 vCPUs (AMD EPYC, Intel Xeon).", "rev-vdW-DF2 single point on a slab, with a search for lower electronic states, 3 runs (80 to 88 atoms): 50 to 641 s each on 16 vCPUs (AMD EPYC, Intel Xeon).", "r²SCAN+rVV10 single point on a slab, with a search for lower electronic states, 2 runs (80 to 88 atoms): 185 to 540 s each on 16 vCPUs (AMD EPYC).", "optB88-vdW single point on a slab, with a search for lower electronic states, 2 runs (80 to 88 atoms): 68 to 156 s each on 16 vCPUs (AMD EPYC, Intel Xeon).", "RPBE single point on a slab, with a search for lower electronic states, 2 runs (80 to 88 atoms): 60 to 116 s each on 16 vCPUs (AMD EPYC, Intel Xeon).", "rev-vdW-DF2 force constants of an adsorbate by finite differences in the DFT code, 2 runs (88 atoms): 371 to 980 s each on 16 vCPUs (AMD EPYC, Intel Xeon)."]}